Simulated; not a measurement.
{"material": "amorphous SiO₂/largely crystalline HfO₂ with an oxide layer of 50% Dy and 50% Y", "family": "dipole layers between amorphous silica and largely crystalline hafnia", "design": {"dopant": "Dy", "codopant": "Y", "share": 50}, "added_cations_1e14_per_cm2": {"Dy": 3.63, "Y": 3.63}, "method": "Learned potentials made this structure. NEP89 quenched the two films, and PET-MAD relaxed them, and then, with every mass set to 25 u, melted the middle of the stack at 5000 K, held it at 3200 K for 4.5 ps, cooled it to 1400 K in 9 ps and then to 100 K, and relaxed it. r²SCAN in our DFT code at 500 eV (PAW, Γ point, dipole correction) then relaxed it for up to 12 steps, towards 0.12 eV/Å. Atoms tagged 0 stayed where the potentials put them, and those tagged 2 moved as one body. The undoped stacks' and crystalline oxides' values were calculated beforehand in our DFT code, with the same PAW files. A threshold shift is the vacuum step of a blank, which is the same stack with a layer of HfO₂, less this stack's. The learned potential is poor for open 4f shells, so it melted Y in place of Dy, and only the DFT relaxation tells the two apart. There Dy is trivalent, with its 4f electrons held in the core, so their levels are left out of the gap.", "check_against_measurements": "This method missed its check: for six elements, differences between mean shifts were 0.32 V off, where 0.25 was allowed and predicting no change gives 0.44. That supports a large change's direction, and not its size. The other quantities are unchecked. Measured with Dy alone, in other stacks: about −0.25 V from a 1 nm cap, of which an unknown share reached the interface (Van Elshocht et al., Journal of Vacuum Science and Technology B 27, 209, 2009). Measured with Y alone, in other stacks: −0.14 V for 0.1 nm of its oxide, and −0.22 V for 0.7 nm (Zheng et al., IEEE Transactions on Electron Devices, 2022).", "limits": "There is no silicon channel, gate metal or fixed charge, and the layer was put at the interface by hand. The potentials have no explicit long-range electrostatics. PET-MAD's energies favour large dipoles more than r²SCAN's do, so it probably exaggerates differences between layers. The slab's free faces can set its gap. The melt's height is fixed by an assumed volume for each oxide, which the added thickness mostly repeats.", "note": "This is one small glass. Its step scatters from glass to glass by 0.6 to 1.2 V, depending on the layer, so only the mean of many is a prediction. A state's shares are as our DFT code divides it among the atoms, and another division would give other shares.", "caution": "Some of these results are doubtful; see the notes after them.", "zero_of_the_shifts": "The blank only adds HfO₂ to HfO₂, which should shift nothing, yet its vacuum step lies 0.26 ± 0.05 V from that of the stack with no layer, for an unknown cause. So the zero of these shifts is unsure by about that much, and those from the blank were mostly more negative than the measured ones.", "threshold_shift_of_all_cells_V": {"mean": -0.301, "standard_error": 0.07, "cells": 128, "mean_from_the_stack_with_no_layer": -0.036}, "r2SCAN": {"vacuum_step_hafnia_less_silica_eV": -1.761, "slab_gap_eV": 3.965, "highest_filled_state_shares": {"Si": 0.0, "O": 0.95, "Hf": 0.04, "Dy": 0.01, "Y": 0.0}, "lowest_empty_state_shares": {"Si": 0.0, "O": 0.41, "Hf": 0.59, "Dy": 0.0, "Y": 0.0}, "threshold_shift_V": 0.156, "largest_force_left_eV_per_angstrom": 0.049, "dopants": {"Dy": {"effective_coordination_number": 5.18, "oxygen_bond_angstrom": 2.266, "share_of_its_oxygens_on_Si": 0.33, "share_of_its_oxygens_on_Hf": 0.67}, "Y": {"effective_coordination_number": 5.16, "oxygen_bond_angstrom": 2.264, "share_of_its_oxygens_on_Si": 0.33, "share_of_its_oxygens_on_Hf": 0.71}}, "Si_O_Si_bridges": 42, "oxygens_on_one_Si": 12, "O_O_bonds": 0}, "structure_from_the_learned_potentials": {"cell_angstrom": [10.5, 10.5, 29.0], "elements": "Si Si O O Si O O Si O Si Si Si O O O O Si Si O O O O Si O O O O O Si O Si O O O O O Si O Si O Si O O O O O O O O O Si O Si Si Si Si O Si O O O O O Si Si O O O O O O Si O Hf O Hf O O O O O O O O O Hf O Hf Hf O O O O O O Hf Hf O Hf Hf O O O O O O Hf Hf O Hf Hf Hf O O Hf O Hf O O Hf O Hf O O Hf Hf O Hf O O O O O O Hf O O O O Hf O Hf O O O Dy Y O Y O O O O O O Y O O O Dy O Y Dy Dy", "tags": "01100001000110100010110101011010010101101011100000010111000111101101010122212111112121121221121211112112222111212221222222221211222111221122111111111111111111111111", "positions_angstrom": [[4.136, 7.156, 6.325], [7.164, 0.175, 11.104], [2.567, 0.779, 11.87], [8.192, 3.64, 8.643], [0.783, 10.255, 5.977], [3.46, 0.611, 9.009], [5.888, 6.121, 8.544], [4.5, 3.645, 12.807], [10.328, 5.417, 7.922], [1.398, 2.364, 6.47], [1.23, 7.497, 5.896], [10.095, 9.801, 14.911], [10.289, 8.656, 11.484], [1.045, 3.868, 6.046], [2.593, 2.71, 10.014], [9.166, 0.664, 8.842], [3.33, 0.616, 7.402], [4.938, 7.411, 8.94], [0.368, 2.976, 14.338], [4.761, 0.127, 6.862], [7.655, 0.305, 12.647], [0.104, 5.085, 11.395], [5.347, 4.935, 7.522], [2.416, 1.255, 15.37], [4.253, 4.158, 8.431], [0.435, 0.106, 13.721], [7.31, 9.97, 7.078], [1.236, 6.843, 9.958], [9.056, 8.207, 10.58], [4.71, 5.647, 6.206], [8.327, 2.966, 10.133], [0.608, 2.029, 7.852], [0.932, 1.259, 5.342], [1.057, 0.522, 9.925], [3.703, 7.352, 7.884], [2.823, 5.127, 10.596], [5.804, 9.42, 7.146], [4.773, 3.602, 11.166], [9.038, 5.404, 11.725], [8.168, 1.87, 6.696], [10.485, 1.473, 9.224], [9.794, 10.191, 6.573], [7.962, 9.405, 10.456], [3.727, 8.818, 12.643], [1.892, 6.607, 12.619], [0.265, 6.257, 5.453], [1.03, 7.616, 7.526], [5.348, 8.243, 6.078], [2.071, 10.156, 6.995], [5.714, 8.797, 8.65], [7.937, 3.423, 7.07], [7.349, 1.671, 10.438], [8.584, 0.428, 7.32], [2.537, 1.113, 10.268], [3.681, 3.911, 9.984], [1.535, 5.873, 11.226], [6.418, 3.913, 6.893], [10.377, 4.962, 6.36], [2.784, 7.264, 5.468], [4.855, 7.591, 10.607], [0.886, 5.322, 15.457], [8.113, 4.165, 11.199], [9.908, 2.553, 10.279], [0.256, 6.779, 8.69], [5.091, 8.737, 11.83], [5.607, 10.157, 11.164], [2.973, 2.084, 6.772], [9.461, 7.681, 9.085], [0.846, 8.879, 5.126], [8.415, 6.809, 11.205], [8.918, 4.305, 6.115], [7.222, 9.751, 13.82], [3.567, 0.281, 23.81], [10.187, 7.279, 22.347], [6.053, 2.03, 22.046], [7.148, 5.244, 20.055], [6.051, 5.529, 22.054], [7.35, 7.238, 20.241], [5.912, 2.256, 17.774], [4.877, 5.143, 13.434], [1.165, 9.124, 18.032], [6.463, 0.052, 14.972], [0.802, 9.027, 22.054], [5.507, 0.27, 20.265], [0.8, 5.53, 22.06], [9.739, 3.836, 18.632], [9.975, 0.121, 16.312], [2.274, 2.03, 23.438], [7.675, 6.911, 17.46], [8.816, 3.778, 23.815], [8.776, 2.035, 21.851], [6.101, 5.695, 18.357], [7.871, 0.172, 19.086], [3.529, 2.036, 21.854], [6.053, 6.765, 16.042], [10.187, 3.779, 22.344], [1.589, 1.849, 20.012], [1.566, 7.293, 20.185], [9.509, 4.464, 14.998], [6.654, 1.809, 19.556], [6.052, 9.028, 22.051], [3.779, 9.065, 17.956], [5.595, 3.758, 20.229], [3.528, 9.027, 21.858], [3.565, 3.779, 23.813], [8.774, 5.528, 21.858], [2.273, 5.528, 23.443], [2.846, 8.827, 19.774], [3.449, 4.101, 16.235], [6.572, 9.005, 19.815], [2.273, 9.028, 23.442], [9.861, 10.162, 18.335], [8.816, 0.282, 23.805], [8.814, 7.279, 23.817], [7.522, 9.028, 23.439], [8.66, 9.174, 14.412], [10.19, 0.28, 22.338], [6.374, 3.778, 23.864], [3.524, 5.528, 21.857], [7.524, 2.03, 23.435], [3.564, 7.278, 23.812], [4.94, 0.28, 22.34], [6.377, 0.281, 23.864], [1.124, 3.778, 23.87], [1.952, 5.359, 19.857], [7.522, 5.528, 23.442], [3.427, 5.988, 18.6], [4.624, 7.281, 17.546], [1.127, 0.28, 23.865], [1.124, 7.281, 23.874], [6.374, 7.28, 23.867], [8.063, 3.318, 19.628], [10.468, 0.377, 20.182], [6.362, 8.439, 17.932], [4.936, 3.779, 22.339], [8.776, 9.025, 21.856], [2.789, 3.425, 19.38], [9.155, 8.296, 17.899], [0.802, 2.031, 22.051], [4.937, 7.277, 22.341], [0.716, 8.584, 15.144], [1.75, 1.785, 13.587], [2.884, 3.501, 13.183], [8.893, 6.276, 15.971], [8.693, 5.584, 18.68], [2.453, 9.612, 16.348], [1.552, 8.898, 12.564], [0.614, 2.035, 18.258], [0.384, 7.018, 16.915], [4.74, 7.886, 20.064], [9.64, 3.446, 16.711], [7.466, 3.982, 15.036], [0.814, 5.19, 18.201], [2.681, 0.275, 19.878], [6.353, 8.474, 13.044], [4.512, 4.022, 18.182], [5.278, 2.504, 13.593], [0.376, 3.804, 20.34], [3.157, 7.396, 16.031], [2.898, 5.646, 14.594], [8.835, 5.486, 13.322], [6.762, 5.957, 14.206], [6.266, 2.16, 15.402], [1.481, 3.137, 16.461]]}, "structure_after_r2SCAN": {"cell_angstrom": [10.5, 10.5, 29.0], "elements": "Si Si O O Si O O Si O Si Si Si O O O O Si Si O O O O Si O O O O O Si O Si O O O O O Si O Si O Si O O O O O O O O O Si O Si Si Si Si O Si O O O O O Si Si O O O O O O Si O Hf O Hf O O O O O O O O O Hf O Hf Hf O O O O O O Hf Hf O Hf Hf O O O O O O Hf Hf O Hf Hf Hf O O Hf O Hf O O Hf O Hf O O Hf Hf O Hf O O O O O O Hf O O O O Hf O Hf O O O Dy Y O Y O O O O O O Y O O O Dy O Y Dy Dy", "tags": "01100001000110100010110101011010010101101011100000010111000111101101010122212111112121121221121211112112222111212221222222221211222111221122111111111111111111111111", "positions_angstrom": [[4.136, 7.156, 6.325], [7.093, 0.145, 11.031], [2.671, 0.705, 11.77], [8.192, 3.64, 8.643], [0.783, 10.255, 5.977], [3.46, 0.611, 9.009], [5.888, 6.121, 8.544], [4.538, 3.522, 12.666], [10.328, 5.417, 7.922], [1.398, 2.364, 6.47], [1.23, 7.497, 5.896], [10.126, 9.718, 14.604], [10.112, 8.494, 11.484], [1.045, 3.868, 6.046], [2.496, 2.698, 9.945], [9.166, 0.664, 8.842], [3.33, 0.616, 7.402], [4.938, 7.411, 8.94], [0.4, 2.926, 14.041], [4.761, 0.127, 6.862], [7.633, 0.266, 12.559], [0.021, 5.126, 11.049], [5.347, 4.935, 7.522], [2.425, 1.186, 15.149], [4.253, 4.158, 8.431], [0.42, 0.055, 13.416], [7.31, 9.97, 7.078], [1.303, 6.945, 9.91], [8.915, 8.147, 10.5], [4.71, 5.647, 6.206], [8.289, 2.916, 10.108], [0.608, 2.029, 7.852], [0.932, 1.259, 5.342], [1.038, 0.494, 9.922], [3.703, 7.352, 7.884], [2.79, 5.087, 10.516], [5.804, 9.42, 7.146], [4.76, 3.47, 11.025], [8.981, 5.406, 11.513], [8.168, 1.87, 6.696], [10.48, 1.47, 9.224], [9.794, 10.191, 6.573], [7.873, 9.381, 10.354], [3.695, 8.749, 12.648], [1.818, 6.527, 12.504], [0.265, 6.257, 5.453], [1.03, 7.616, 7.526], [5.348, 8.243, 6.078], [2.071, 10.156, 6.995], [5.714, 8.797, 8.65], [7.937, 3.423, 7.07], [7.286, 1.637, 10.364], [8.584, 0.428, 7.32], [2.523, 1.103, 10.22], [3.635, 3.859, 9.923], [1.498, 5.848, 11.089], [6.418, 3.913, 6.893], [10.377, 4.962, 6.36], [2.784, 7.264, 5.468], [4.802, 7.576, 10.587], [0.992, 5.227, 15.171], [8.051, 4.109, 11.176], [9.875, 2.52, 10.293], [0.256, 6.779, 8.69], [5.045, 8.714, 11.801], [5.536, 10.143, 11.137], [2.973, 2.084, 6.772], [9.443, 7.66, 9.036], [0.846, 8.879, 5.126], [8.195, 6.734, 10.999], [8.918, 4.305, 6.115], [7.248, 9.634, 13.684], [3.659, 0.164, 23.381], [10.278, 7.161, 21.918], [6.145, 1.912, 21.618], [7.225, 5.135, 19.66], [6.142, 5.411, 21.625], [7.437, 7.138, 19.819], [6.044, 2.179, 17.381], [4.938, 5.039, 13.196], [1.291, 9.08, 17.633], [6.519, -0.108, 14.87], [0.893, 8.91, 21.626], [5.59, 0.164, 19.854], [0.891, 5.412, 21.631], [9.804, 3.731, 18.267], [9.95, 0.061, 15.969], [2.366, 1.912, 23.01], [7.807, 6.84, 17.14], [8.907, 3.66, 23.386], [8.868, 1.917, 21.422], [6.198, 5.597, 17.982], [7.975, 0.096, 18.716], [3.621, 1.919, 21.426], [6.149, 6.679, 15.712], [10.278, 3.662, 21.915], [1.668, 1.748, 19.598], [1.626, 7.178, 19.714], [9.604, 4.422, 14.689], [6.736, 1.71, 19.178], [6.143, 8.911, 21.622], [3.904, 8.999, 17.569], [5.664, 3.637, 19.823], [3.619, 8.91, 21.429], [3.656, 3.661, 23.384], [8.865, 5.41, 21.43], [2.364, 5.41, 23.014], [2.914, 8.756, 19.339], [3.537, 4.061, 15.892], [6.688, 8.925, 19.416], [2.364, 8.91, 23.013], [9.955, 10.097, 17.964], [8.907, 0.164, 23.376], [8.906, 7.161, 23.388], [7.614, 8.91, 23.01], [8.703, 9.029, 14.159], [10.282, 0.162, 21.909], [6.466, 3.66, 23.436], [3.616, 5.41, 21.428], [7.615, 1.912, 23.006], [3.656, 7.16, 23.383], [5.031, 0.162, 21.912], [6.468, 0.163, 23.436], [1.216, 3.66, 23.442], [2.051, 5.249, 19.437], [7.613, 5.41, 23.013], [3.539, 5.866, 18.236], [4.743, 7.193, 17.214], [1.218, 0.162, 23.436], [1.216, 7.163, 23.446], [6.465, 7.162, 23.438], [8.138, 3.214, 19.263], [10.584, 0.246, 19.803], [6.479, 8.368, 17.549], [5.028, 3.661, 21.91], [8.868, 8.908, 21.428], [2.849, 3.284, 18.864], [9.287, 8.213, 17.595], [0.894, 1.913, 21.622], [5.028, 7.159, 21.912], [0.783, 8.535, 14.808], [1.774, 1.706, 13.386], [2.928, 3.412, 13.021], [9.038, 6.218, 15.694], [8.796, 5.486, 18.352], [2.608, 9.515, 15.951], [1.496, 8.797, 12.344], [0.62, 1.903, 17.888], [0.529, 6.954, 16.604], [4.826, 7.791, 19.617], [9.67, 3.358, 16.368], [7.574, 3.932, 14.661], [0.899, 5.049, 17.806], [2.787, 0.193, 19.471], [6.348, 8.405, 12.907], [4.62, 3.918, 17.766], [5.328, 2.384, 13.44], [0.492, 3.682, 19.942], [3.199, 7.297, 15.751], [2.987, 5.601, 14.321], [8.963, 5.577, 13.102], [6.828, 5.889, 13.879], [6.509, 2.045, 15.128], [1.571, 3.13, 16.189]]}, "notes_on_the_results": {"known_limit": "Where our DFT code holds a lanthanide's 4f shell in the core, it uses pslibrary's PAW files with an added f projector. That projector was set by agreement with VASP, so a repeat in VASP isn't wholly independent. "}, "run_times": ["melt and quench of 2 cells with the learned potential PET-MAD, 64 runs (164 atoms): 2,441 to 5,552 s each on 4 vCPUs (AMD EPYC, Intel Xeon).", "r²SCAN relaxation in our DFT code, 128 runs (164 atoms): 108 to 2,228 s each on 16 vCPUs (AMD EPYC, Intel Xeon).", "HSE06 single point in our DFT code, 4 runs (164 atoms): 458 to 1,429 s each on 16 vCPUs (AMD EPYC, Intel Xeon)."]}